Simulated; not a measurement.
{"formula": "SmMoO4Cl", "space_group": "C2/m", "property": "lattice thermal conductivity", "of": {"temperature_K": 600}, "method": {"name": "the phonons' Boltzmann equation with three-phonon, four-phonon and isotope scattering, and wave-like tunnelling between branches, on forces from r²SCAN", "program": "Our DFT code, phono3py 4.13 and FourPhonon 1.3, with our own scripts for the force constants", "known_error": "In our tests near 300 K, some in PBEsol, crystals that were too anharmonic for this method or had imaginary modes came out at 0.3 to 4 times the measured value."}, "notes": ["The crystal is taken as perfectly ordered, and any mixing of its elements on one kind of site, as in a solid solution, would usually lower the conductivity, and greatly if their masses differ widely.", "Wavevectors q are in the reciprocal axes of the conventional cell.", "Our tests of these vibrations against measurement had no crystal with a partly filled 4f shell in the core.", "The remaining notes are on the crystal's structure and ground state.", "Sm is calculated as trivalent, with its 4f electrons held in the core, so their moment and levels are left out. Its PAW file is pslibrary's, regenerated with an added f projector that was set by agreement with VASP.", "Sm's empty 4f level may really lie below the conduction band, and narrow the gap.", "The gap in r²SCAN is usually too narrow, unless a real 4f level lies inside it."], "caution": "Some of these results are doubtful; see the notes after them.", "structure": {"cell": {"a": 10.383, "b": 7.38, "c": 6.918, "beta": 106.84}, "sites": [["Sm", "4i", 0.2229, 0, 0.1125], ["Mo", "4i", 0.3626, 0, 0.7324], ["O", "4i", 0.2947, 0, 0.4709], ["O", "4i", 0.4617, 0, 0.2053], ["O", "8j", 0.1969, 0.3142, 0.1513], ["Cl", "4i", 0.0104, 0, 0.7621]], "relaxed_in": "r²SCAN", "starting_structure": "a calculated one from the Materials Project"}, "values": {"conductivity_W_per_m_K": null}, "ground_state": {"method": "r²SCAN", "program": "our DFT code", "energy_above_hull_meV_per_atom": 0, "magnetic_order_without_4f_moments": "none"}, "notes_on_the_results": {"notes": ["The conductivity isn't settled, since at 600 K the calculated widths of its phonons are on average 10.5% of their frequencies, and we trust this perturbation theory only up to 8%. Without four-phonon scattering, whose calculated rates are unsure once they are so high, the mean width would be 5.6%. The fitted force constants give no imaginary phonon.", "The solution itself came to 1.08 W/(m K), as a mean over directions. That and the figures below may be far off, and count as no values. In our tests, crystals that were too anharmonic mostly came out at 0.4 to 0.9 times their measured conductivities, but CuI at 4 times. The force constants were fitted to the forces in 100 randomly displaced supercells, with Born charges found by perturbation theory in our DFT code with r²SCAN.", "By direction, the solution came to 1.05 W/(m K) along a, 0.95 along b and 1.18 along c, and its principal values are 0.95, 1.03 and 1.25. The lowest lies along b.", "The heat capacity is 2.11 MJ/(m³ K). In displacements as large as classical thermal motion's, the cubic forces are 20% of the harmonic ones. The strongest bonds set that figure, which says little of a loosely held atom. Over all the modes, most of which carry little heat, the phonons' widths are on average 10.5% of their frequencies, and would be 5.6% without four-phonon scattering. Four-phonon collisions make 38% of the scattering of those that carry the heat.", "Half of the heat is carried by phonons below 44 cm⁻¹, and nine tenths below 333, in a spectrum that reaches 991 and whose widest gap runs from 424 to 768. Half is carried by free paths of over 4.8 nm, in modes that hold 1.1% of the heat capacity. Half is carried by phonons that are faster than 2.5 km/s, and half by those that live longer than 1.8 ps. These medians follow whichever modes still carry the heat, so more scattering can raise them.", "By frequency, in steps of 100 cm⁻¹ from zero, the shares of the heat are 75, 10, 3, 2, 0, 0, 0, 2 and 5%, with 2% above 900. By branch, counted from the lowest at each wavevector, the first 6 carry 27, 31, 8, 5, 2 and 1%, and the other 36 together 25%.", "These are the 8 modes with the largest shares of the heat on this mesh of 630 wavevectors, each with its number of equivalent wavevectors, its frequency, speed and lifetime, and their joint share: branch 2 at q = (1/5, 0, 0), ×2, 16 cm⁻¹, 2.5 km/s, 23 ps, 2.2%; branch 2 at q = (0, 1/7, 1/9), ×4, 28 cm⁻¹, 3.9 km/s, 5.5 ps, 2.1%; branch 2 at q = (0, 0, 1/9), ×2, 15 cm⁻¹, 2.9 km/s, 20 ps, 2.0%; branch 3 at q = (0, 0, 1/9), ×2, 29 cm⁻¹, 5.1 km/s, 5.5 ps, 1.8%; branch 3 at q = (0, 1/7, 1/9), ×4, 39 cm⁻¹, 4.7 km/s, 3.2 ps, 1.8%; branch 2 at q = (1/5, 1/7, 0), ×4, 33 cm⁻¹, 3.4 km/s, 5.6 ps, 1.7%; branch 2 at q = (1/5, 0, −1/9), ×2, 21 cm⁻¹, 3.0 km/s, 12 ps, 1.5%; branch 2 at q = (1/5, 1/7, −1/9), ×4, 32 cm⁻¹, 3.2 km/s, 5.3 ps, 1.4%. The modes nearest Γ also stand for the longer waves that the mesh misses, so their shares, and those of the lowest frequencies, depend on the mesh. The four-phonon rates are sampled at random, so the lifetime and share of a mode that is scattered mostly that way can be far off.", "It would be 53% higher without four-phonon scattering, the same with one isotope of each element, and the same by relaxation times, which treat every collision as resisting the flow. Tunnelling between modes gives 40% of it, or 0.43 W/(m K), which is left out of the shares of the heat above. Our own correction for the longest sound waves, which phono3py's mesh samples poorly, gives 6% of the conductivity. In grains of 100 nm, whose walls scatter every phonon, it is 1.02 W/(m K), or 94% as much. That includes 0.43 W/(m K) of tunnelling, which was calculated again with the walls' scattering added to the modes' widths. Of the heat in those grains, tunnelling aside, half is carried below 46 cm⁻¹ and nine tenths below 404, and the lowest three branches carry 63%. With tunnelling, the conductivity within such a grain is 0.99 W/(m K) along a, 0.90 along b and 1.12 along c. Tunnelling isn't calculated again for the mean values without four-phonon scattering and with one isotope of each element, but is held at 0.43 W/(m K).", "By the fitted force constants, the lowest optical mode at Γ is 50 cm⁻¹, moving the atoms mostly along b, with 89% of its kinetic energy on Cl; and the lowest mode of the waves that double the cell, at q = (0, 0, 1/2), is 28 cm⁻¹, moving the atoms mostly along b, with 41% of its kinetic energy on Sm, 22% on Mo, 22% on Cl and 15% on O. Under 40 cm⁻¹ the fit can be off by tens of cm⁻¹, and can hide a weak instability. A mode can be low because its atoms are heavy, so these shares needn't show which atom is held most loosely.", "At 600 K its phonons are strongly damped. Heat then also shifts their frequencies, which is left out, and can change the value by a third or more. The 4f levels of Sm, which scatter phonons and hold heat in a real crystal, are left out.", "A separate calculation of its harmonic spectrum, by frozen waves, found no imaginary mode at its own wavevectors."]}, "run_times": {"this_property": ["Drawing of randomly displaced supercells: 1 s on 4 vCPUs (AMD EPYC).", "Our DFT code, r²SCAN single point, 56 runs: from 8 s (56 atoms, 2×2×2 k-mesh) to 23 s (70 atoms, 9 k-points) on 16 vCPUs, summing to 11 min.", "Our DFT code, r²SCAN single point, 48 runs: from 14 s (42 atoms, 4 k-points) to 31 s (42 atoms, 2×2×2 k-mesh) on 4 vCPUs, summing to 18 min.", "Our DFT code, r²SCAN DFPT permittivity and Born charges with their ground state (14 atoms, 45 k-points, 96-point k-mesh for the field's response in a reduced basis, 256-point k-mesh for the sum of the electric susceptibility): 2.3 min on 16 vCPUs (AMD EPYC).", "phono3py and FourPhonon, phonon Boltzmann transport with three-phonon scattering and randomly sampled four-phonon processes, after a fit of force constants to given forces (14 atoms, 630 three-phonon q-points): 9.7 min on 16 vCPUs (AMD EPYC).", "Together these used 7.5 vCPU-hours."]}}